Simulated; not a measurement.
{"formula": "NaClO4·2H2O", "space_group": "P-1", "property": "Seebeck coefficient against doping and temperature", "of": {"carriers": "holes"}, "method": {"name": "Boltzmann equation at a constant relaxation time, on r²SCAN's bands with spin–orbit coupling and without rVV10", "program": "The DFT code and BoltzTraP2 26.3.1", "known_error": "In our only tests with gaps over 1 eV in r²SCAN, on three oxides and TiCoSb, whose gaps reach 2.2 eV, it fell short of all 14 measured coefficients, typically by a third."}, "notes": ["BoltzTraP2 interpolated the bands from 154 k-points that symmetry leaves distinct, and misses further points near the edges by about 1 meV.", "Each mass is that of one parabolic band with as many holes and the same conductivity or Seebeck coefficient.", "The values without an axis are for grains of all orientations side by side. In so low a symmetry the axes are the conductivity's principal ones, which are found anew at each doping and temperature.", "While one sign of carrier conducts, the coefficient depends on how the relaxation time changes with energy, and not on its length. The second set of values has scattering in proportion to the density of states, which in doped crystals missed measurements by more, nearly always falling short, and sometimes had the wrong sign.", "Doping only moves the Fermi level in the static crystal's bands, which is crude at 10²¹ per cm³. Phonon drag and polarons are left out, and whether the crystal can be so doped or so heated isn't calculated.", "The remaining notes are on the crystal's structure and ground state.", "The gap in r²SCAN+rVV10 is typically 20 to 30% too narrow, by our tests."], "caution": "Some of these results are doubtful; see the notes after them.", "values": {"net_doping_per_cm3": [1e+18, 1e+19, 1e+20, 1e+21], "seebeck_coefficient_microvolt_per_K": {"300 K": [786, 587, 389, 194], "600 K": [854, 656, 458, 260], "900 K": [888, 689, 491, 292]}, "seebeck_coefficient_with_scattering_by_density_of_states_microvolt_per_K": {"300 K": [734, 536, 338, 144], "600 K": [818, 619, 421, 224], "900 K": [863, 665, 467, 269]}, "seebeck_coefficient_by_axis_microvolt_per_K": {"best conducting": {"300 K": [776, 577, 379, 182], "600 K": [839, 640, 442, 243], "900 K": [871, 672, 474, 275]}, "second": {"300 K": [800, 602, 404, 208], "600 K": [870, 672, 473, 276], "900 K": [900, 702, 504, 305]}, "third": {"300 K": [801, 603, 406, 217], "600 K": [877, 680, 481, 283], "900 K": [911, 713, 515, 316]}}, "conductivity_over_relaxation_time_1e18_per_ohm_m_s": {"300 K": [0.0014, 0.014, 0.13, 1.2], "600 K": [0.00062, 0.0062, 0.062, 0.58], "900 K": [0.00039, 0.0039, 0.039, 0.37]}, "conductivity_over_relaxation_time_by_axis_1e18_per_ohm_m_s": {"best conducting": {"300 K": [0.0024, 0.024, 0.24, 2.1], "600 K": [0.001, 0.01, 0.099, 0.92], "900 K": [0.00058, 0.0058, 0.058, 0.55]}, "second": {"300 K": [0.0011, 0.011, 0.1, 0.95], "600 K": [0.00054, 0.0054, 0.054, 0.52], "900 K": [0.00036, 0.0036, 0.036, 0.35]}, "third": {"300 K": [0.00058, 0.0058, 0.057, 0.51], "600 K": [0.00032, 0.0032, 0.032, 0.3], "900 K": [0.00022, 0.0022, 0.022, 0.21]}}, "fermi_level_below_the_valence_band_top_eV": {"300 K": [-0.19, -0.13, -0.07, -0.01], "600 K": [-0.44, -0.32, -0.2, -0.08], "900 K": [-0.71, -0.53, -0.35, -0.17]}, "conductivity_mass_in_electron_masses": {"300 K": [21, 21, 21, 24], "600 K": [45, 45, 46, 49], "900 K": [73, 73, 73, 76]}, "seebeck_mass_in_electron_masses": {"300 K": [9.6, 9.6, 9.6, 9.1], "600 K": [8.2, 8.2, 8.2, 7.9], "900 K": [7.1, 7.1, 7.0, 6.9]}, "highest_power_factor_over_relaxation_time_1e10_W_per_m_K2_s": {"300 K": 4.4, "600 K": 3.9, "900 K": 3.2}, "doping_at_that_power_factor_per_cm3": {"300 K": 1e+21, "600 K": 1e+21, "900 K": 1e+21}, "seebeck_coefficient_at_that_power_factor_microvolt_per_K": {"300 K": 194, "600 K": 260, "900 K": 292}, "gap_of_these_bands_eV": 6.31}, "structure": {"cell": {"a": 6.012, "b": 6.895, "c": 7.399, "alpha": 63.9, "beta": 84.4, "gamma": 68.81}, "sites": [["Na", "2i", 0.2067, 0.1092, 0.0121], ["H", "2i", 0.1463, 0.6947, 0.3107], ["H", "2i", 0.2711, 0.6107, 0.1544], ["H", "2i", 0.4523, 0.1743, 0.6405], ["H", "2i", 0.4478, 0.929, 0.7257], ["Cl", "2i", 0.2218, 0.6451, 0.7242], ["O", "2i", 0.0303, 0.8432, 0.7263], ["O", "2i", 0.1612, 0.7465, 0.1664], ["O", "2i", 0.1542, 0.5675, 0.5929], ["O", "2i", 0.2816, 0.4581, 0.9269], ["O", "2i", 0.4335, 0.7068, 0.6528], ["O", "2i", 0.4529, 0.0439, 0.7661]], "relaxed_in": "r²SCAN+rVV10", "starting_structure": "a calculated one from the Materials Project"}, "ground_state": {"method": "r²SCAN+rVV10", "program": "dft", "energy_above_hull_meV_per_atom": 32, "magnetic_order": "none"}, "notes_on_the_results": {"notes": ["The holes are so heavy that they may hop rather than move in bands, which the calculation assumes.", "The bands have a gap of 6.31 eV, against a gap of 6.32 eV without spin–orbit coupling.", "Within 0.3 eV of their top, the valence bands have maxima at the zone-boundary point k = (0, 0.5, 0.5) (one valley), at the zone-boundary point k = (0.5, 0.5, 0) (one valley, 0.07 eV lower), at the zone-boundary point k = (0, 0.5, 0) (one valley, 0.10 eV lower), at the zone-boundary point k = (0, 0.5, 0) (one valley, 0.15 eV lower) and further off at other points. Here k is in the reciprocal axes of the conventional cell. Valleys with a barrier of under 15 meV between them count as one.", "The highest power factor is sought among the dopings of 10¹⁷ to 10²¹ per cm³ that give the coefficient the carriers' own sign, and leave the Fermi level within 0.5 eV of the gap. At 300, 600 and 900 K it is still rising at one of those limits."]}, "run_times": {"this_property": ["r²SCAN single point (24 atoms, 48 k-points): 15 s on 4 vCPUs (AMD EPYC).", "r²SCAN single point (24 atoms, 150 k-points): 11 s on 16 vCPUs (AMD EPYC).", "r²SCAN single point with band energies, 2 runs (24 atoms, 48 k-points): 6 s (bands at 15 k-points) and 9 s (bands at 155 k-points) on 16 vCPUs (AMD EPYC).", "r²SCAN+SOC single point with band energies, 3 runs (24 atoms, 48 k-points): from 21 s (bands at 76 k-points) to 29 s (bands at 7 k-points) on 16 vCPUs, summing to 74 s.", "BoltzTraP2, band interpolation and Boltzmann transport (24 atoms, 11 bands, 154 irreducible k-points): 7 s on 4 vCPUs (AMD EPYC).", "BoltzTraP2, band interpolation and search for valleys (24 atoms, 11 bands, 154 irreducible k-points): 4 s on 4 vCPUs (AMD EPYC).", "Together these used 28 vCPU-minutes."]}}